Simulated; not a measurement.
{"formula": "Tl4Ni7(PO4)6", "space_group": "Cm", "property": "band gap and magnetic moments under pressure", "method": {"name": "r²SCAN+U (U = 2.4 eV on Ni), from cells of slightly less and more volume with the shape and atoms relaxed, at 0 K", "program": "dft", "known_error": "In our tests of r²SCAN on nine mostly stiff crystals without moments, the gap's dE/d ln V was on average 1.0 eV from the measured one and its dE/dP 7 meV per GPa, though a soft crystal's error per GPa can be many times that, and those tests say nothing of a magnet's slopes."}, "notes": ["The slopes leave out spin–orbit coupling, which can change them.", "The remaining notes are on the crystal's structure and ground state.", "In our tests on oxides of divalent Mn or Ni, the gap in r²SCAN with a U was mostly too narrow, by up to 1.8 eV.", "With spin–orbit coupling a gap in r²SCAN+U is usually too narrow, so it needn't be nearer the real one than the gap without.", "r²SCAN+U can choose the wrong magnetic order, or give one to a crystal that really has none."], "caution": "Some of these results are doubtful; see the notes after them.", "structure": {"cell": {"a": 10.744, "b": 14.313, "c": 6.699, "beta": 103.48}, "sites": [["Tl", "2a", 0, 0, 0], ["Tl", "2a", 0.3855, 0, 0.0252], ["Tl", "4b", 0.1794, 0.3856, 0.9708], ["Ni", "2a", 0.3015, 0, 0.5042], ["Ni", "4b", 0.1275, 0.1897, 0.6783], ["Ni", "4b", 0.298, 0.3797, 0.4945], ["Ni", "4b", 0.4666, 0.1965, 0.3186], ["P", "2a", 0.6009, 0, 0.4962], ["P", "2a", 0.9956, 0, 0.4927], ["P", "4b", 0.209, 0.1924, 0.23], ["P", "4b", 0.3841, 0.2004, 0.7706], ["O", "2a", 0.1105, 0, 0.4008], ["O", "2a", 0.4946, 0, 0.6082], ["O", "2a", 0.7382, 0, 0.6413], ["O", "2a", 0.8646, 0, 0.3329], ["O", "4b", 0.1015, 0.4094, 0.3664], ["O", "4b", 0.1068, 0.2032, 0.357], ["O", "4b", 0.1494, 0.1831, 0.0022], ["O", "4b", 0.2875, 0.2841, 0.7182], ["O", "4b", 0.295, 0.1141, 0.7026], ["O", "4b", 0.3024, 0.2797, 0.2778], ["O", "4b", 0.3039, 0.1102, 0.3018], ["O", "4b", 0.4469, 0.1924, 0.9975], ["O", "4b", 0.4868, 0.21, 0.6428], ["O", "4b", 0.4905, 0.4109, 0.6248]], "relaxed_in": "r²SCAN+U (U = 2.4 eV on Ni)", "starting_structure": "a measured one from the Crystallography Open Database"}, "values": {"gap_slope_with_pressure_meV_per_GPa": -6.7, "gap_slope_with_log_volume_eV": 0.67, "least_direct_gap_slope_with_log_volume_eV": 0.37, "log_moment_slope_with_log_volume": 0.01, "hydrostatic_bulk_modulus_GPa": 99.8}, "ground_state": {"method": "r²SCAN+U", "program": "dft", "energy_above_hull_meV_per_atom": 5, "band_gap_eV": 3.45, "band_gap_with_spin_orbit_eV": 3.33, "magnetic_order": "antiferromagnetic"}, "notes_on_the_results": {"notes": ["With 2% less and more volume (steps of 0.02 in ln V), and the shape and atoms relaxed, in the same magnetic order, the pressure changes by +2.11 and −1.88 GPa, which is a bulk modulus of 99.8 GPa. Each 1% of volume changes a by 0.29%, b by 0.33% and c by 0.36%, and the angles too.", "The r²SCAN+U gap changes by −16 meV when squeezed and by +11 meV when stretched, so dE/d ln V is 0.67 eV and dE/dP is −6.7 meV per GPa.", "The least direct gap changes by −10 meV when squeezed and by +5 meV when stretched, so its dE/d ln V is 0.37 eV and its dE/dP is −3.7 meV per GPa. The two sides differ, so that slope is rough.", "The integral of the spin density's size, which is 0.34 μB per atom, changes by −0.02% when squeezed and by +0.02% when stretched, so d ln m/d ln V is 0.01.", "A slope of under 1 eV in the volume is within the method's error, so even its sign is unsure.", "The remaining notes are on the crystal's structure and ground state.", "The ground state's band edges weren't searched for again with spin–orbit coupling, so its gap with that may be too wide."]}, "run_times": {"this_property": ["r²SCAN+U relaxation in a fixed cell, 7 runs (82 atoms, 60 k-points, spin-polarised): from 3.6 min (3 steps) to 11 min (4 steps) on 32 vCPUs, summing to 46 min.", "r²SCAN+U relaxation in a fixed cell, 4 runs (82 atoms, 60 k-points, spin-polarised, 6 steps): 8.5 to 12 min each on 16 vCPUs, summing to 39 min.", "r²SCAN+U single point with band energies, 3 runs (82 atoms, 60 k-points, spin-polarised): from 4.3 min (bands at 29 k-points) to 7.6 min (bands at 54 k-points) on 16 vCPUs (AMD EPYC), summing to 19 min.", "Together these used 40 vCPU-hours."]}}